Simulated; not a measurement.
{"film": "densified amorphous SiO₂", "guest": "Tl", "charge": "+1", "method": "Plane-wave PAW DFT in our DFT code, at Γ, in fixed periodic cells with one added atom of the guest. Many starts were proposed by a learned potential, and r²SCAN found every structure here, with a cutoff of 330 eV, coarse grids and a held total spin. Energies are single points at those structures, with a free spin and the program's search for lower electronic states, in r²SCAN, r²SCAN+rVV10 and PBEsol at 570 eV, and in HSE06 and DD-PBE0 at 510 eV. (The cutoffs are smooth, and the program's warnings quote their upper ends, 10% higher.) Another method may prefer another site, spin or path than r²SCAN's. DD-PBE0 is PBE0 with 1/ε∞ of exact exchange, here 0.43. A full shell with a wide gap was tested for a magnetic state only in r²SCAN. There is no spin–orbit coupling, and no thermal or zero-point term. A cell's highest filled and lowest empty Kohn–Sham levels are given where they lie at the guest, shifted for its images, which can put them outside the gap.", "cells": "The film is modelled by 5 periodic cells, with no surface, which were chosen from 12 for a low energy and a wide gap. Each was built from chosen groups, with no dangling bond, by Wooten, Winer and Weaire's bond switching on our own rough springs, at a chosen 2.7 g/cm³, so its chemistry is assumed, and a deposited film has more defects. The learned potential PET-MAD-S 1.6 then relaxed each, with or without a brief anneal, and kept whichever of 40 or more local disturbances lowered it, and r²SCAN+rVV10 relaxed it to zero stress. This record uses 2 of them.", "check_against_measurements": "This film and charge haven't been checked. In the method's main check, which it missed, singly charged ions' barriers in SiO₂ and As₂Se₃ were about a quarter too low. Six looser comparisons were from 56% too low to 31% too high, and four disputed or doubtful measurements were missed by factors of 2 to 9.", "known_errors": "Cells' barriers scatter by a median 21% of their mean. A missed chain leaves a barrier too high, and a missed site too low. Searched twice as hard from another seed, 11 barriers under 2.8 eV moved by a mean of 7% (37% at worst). Higher ones are usually too high: 11 moved by a mean of 12% (39% at worst), mostly downwards. The RPA, at r²SCAN's structures, differed from 113 full shells' barriers by a mean of 4%, and VASP's r²SCAN from 14 barriers by 1%. In cells four times as large, 9 barriers at charge +1 moved by a mean of 1.4%, and 3 other saddles weren't found again. Real films have rarer and deeper traps, and other defects, than a few small cells do.", "film_alone": {"atoms_in_a_cell": {"Si": 40, "O": 80}, "density_g_per_cm3": 2.57, "r²SCAN_permittivity_at_Γ_as_a_median_of_three_cells": {"static": 4.32, "optical": 2.33}, "gap_at_Γ_eV": {"r²SCAN": 6.37, "r²SCAN+rVV10": 6.26, "PBEsol": 5.62, "HSE06": 7.54, "DD-PBE0": 10.23}}, "definitions": "A cell's barrier is the highest top on the lowest chain of hops found that takes the guest from its lowest site to a site at least 10 Å away, and counts from the lowest site. The search, in r²SCAN, pulled the guest from the low sites in many directions, ran elastic bands between some of them, converged the saddles that mattered, and relaxed to both sides of each. The other methods were run only at the first site and r²SCAN's one or two highest tops, so they can miss their own highest. It's that atom's own barrier, with no field and no other defect. The charge is the whole cell's, and the barrier has no correction for its images. The film's strain energy is that of its atoms as they stand, with the guest taken away, over the untouched film. Its lasting change compares the last site with the first, each emptied and relaxed. Two of the film's atoms count as bonded up to 0.33 Å over their covalent radii's sum, unless both are Si, Ge, B or P and they share two or more N, O or C neighbours. A bond is listed as broken or made only if their distance also changes by over 0.5 Å, and a metal's contacts with metals, Si or Ge aren't listed.", "this_charge's_mean_energy_over_the_stablest_at_mid-gap_eV": {"r²SCAN": 0.0, "HSE06": 0.0}, "mean_barrier_eV": {"r²SCAN": 2.61, "r²SCAN+rVV10": 2.58, "PBEsol": 2.29, "HSE06": 2.68, "DD-PBE0": 2.7}, "methods_spread_percent_of_r²SCAN's": 16, "methods_agree_on_the_cells'_order": true, "rates": {"about": "log₁₀ of the rate a second of such a move, from each method's mean barrier, with an assumed prefactor of 10¹³ a second, no field, and the film and the charge unchanged. An error of 0.2 eV is 1.5 powers of ten at 400 °C.", "100 °C": {"r²SCAN": -22.3, "r²SCAN+rVV10": -21.8, "PBEsol": -17.9, "HSE06": -23.2, "DD-PBE0": -23.5, "r²SCAN's_slowest_and_fastest_cells": [-28.9, -15.7]}, "400 °C": {"r²SCAN": -6.5, "r²SCAN+rVV10": -6.3, "PBEsol": -4.1, "HSE06": -7.1, "DD-PBE0": -7.2, "r²SCAN's_slowest_and_fastest_cells": [-10.2, -2.9]}}, "by_cell": {"cell 1": {"search": "5 paths that a learned potential proposed, 294 pulls and 12 bands met 18 sites and 20 converged saddles, in 6,322 force calls, until nothing was left to try.", "barrier_eV": {"r²SCAN": 3.1, "r²SCAN+rVV10": 3.07, "PBEsol": 2.74, "HSE06": 3.17, "DD-PBE0": 3.23}, "r²SCAN": {"lowest_site": {"film's_bonds_changed": "none", "neighbours_Å": "O 2.70", "guest's_Bader_charge_e": 0.85, "cell's_moment_μB": 0, "lowest_empty_level": {"over_the_film's_valence_edge_eV": 5.63, "share_on_the_guest": 0.49}, "film's_strain_energy_eV": 0.36, "atoms_within_3.6_Å_of_the_guest_xyz": "O -2.49 -0.65 0.81; O 2.25 -1.54 -0.03; O 0.75 -1.73 2.05; O 1.80 1.48 -1.55; O -1.84 -1.79 -1.52; O 1.42 2.55 0.75; Si -3.03 -1.15 -0.65; O -1.89 1.32 2.39; O -0.58 1.59 -2.93; Si 1.96 -2.50 1.25; Si 2.59 2.21 -0.31; Si 0.68 2.41 -2.34; O 1.63 -1.63 -2.58; O 0.02 3.37 -1.20"}, "highest_top": {"distance_from_the_lowest_site_Å": 5.9, "film's_bonds_changed_since_then": "none", "neighbours_Å": "O 2.36, O 2.48, O 2.50, O 2.70", "guest's_Bader_charge_e": 0.79, "cell's_moment_μB": 0, "highest_filled_level": {"over_the_film's_valence_edge_eV": 0.43, "share_on_the_guest": 0.43}, "lowest_empty_level": {"over_the_film's_valence_edge_eV": 5.08, "share_on_the_guest": 0.51}, "film's_strain_energy_eV": 1.78, "atoms_within_3.6_Å_of_the_guest_xyz": "O 2.11 -0.45 -0.96; O -2.22 -0.86 -0.70; O -0.10 2.16 1.26; O -2.01 0.36 1.78; O -0.12 -2.55 -0.92; O 2.18 2.07 -0.06; Si 2.46 1.10 -1.33; Si -1.05 1.52 2.42; Si -3.01 -0.34 0.67; Si -1.67 -2.29 -1.27; Si 2.88 -1.62 -0.14; O 1.88 -2.67 0.59; O 1.49 1.54 -2.54; Si 1.23 3.02 0.82; Si 0.43 -3.34 0.40; O -0.55 -2.97 1.63"}, "hops": [{"top_eV": 1.28, "neighbours_at_the_top_Å": "O 2.61, O 2.63, O 2.64, O 2.67", "next_site_eV": 0.27, "neighbours_there_Å": "O 2.61", "guest_moves_Å": 6.4, "film's_largest_move_Å": 0.3}, {"top_eV": 3.1, "neighbours_at_the_top_Å": "O 2.36, O 2.48, O 2.50, O 2.70", "next_site_eV": 0.82, "neighbours_there_Å": "O 2.58, O 2.63, O 2.69, O 2.71", "guest_moves_Å": 5.8, "film's_largest_move_Å": 0.3}, {"top_eV": 1.04, "neighbours_at_the_top_Å": "O 2.48, O 2.57", "next_site_eV": 0.23, "neighbours_there_Å": "O 2.66, O 2.67", "guest_moves_Å": 2.6, "film's_largest_move_Å": 0.3}, {"top_eV": 1.48, "neighbours_at_the_top_Å": "O 2.52, O 2.54, O 2.69", "next_site_eV": 0.87, "neighbours_there_Å": "O 2.49, O 2.64", "guest_moves_Å": 4.0, "film's_largest_move_Å": 0.3}], "film's_bonds_changed_at_the_end": "none", "lasting_change_in_the_film_eV": 0.0}}, "cell 2": {"search": "146 pulls and 4 bands met 12 sites and 6 converged saddles, in 2,925 force calls, until nothing was left to try.", "barrier_eV": {"r²SCAN": 2.13, "r²SCAN+rVV10": 2.1, "PBEsol": 1.84, "HSE06": 2.19, "DD-PBE0": 2.17}, "r²SCAN": {"lowest_site": {"film's_bonds_changed": "none", "neighbours_Å": "none (the nearest is O at 2.94)", "guest's_Bader_charge_e": 0.89, "cell's_moment_μB": 0, "lowest_empty_level": {"over_the_film's_valence_edge_eV": 4.97, "share_on_the_guest": 0.53}, "film's_strain_energy_eV": 0.23, "atoms_within_3.6_Å_of_the_guest_xyz": "O -1.30 2.04 1.68; O 0.69 2.86 0.16; O -3.06 -0.48 -0.06; O -0.05 -2.79 -1.38; O 0.63 -0.99 2.99; O 2.64 0.45 1.92; O -0.26 -0.88 -3.28; O -0.98 1.58 -2.89"}, "highest_top": {"distance_from_the_lowest_site_Å": 7.2, "film's_bonds_changed_since_then": "none", "neighbours_Å": "O 2.48, O 2.54", "guest's_Bader_charge_e": 0.82, "cell's_moment_μB": 0, "highest_filled_level": {"over_the_film's_valence_edge_eV": -0.38, "share_on_the_guest": 0.36}, "lowest_empty_level": {"over_the_film's_valence_edge_eV": 5.27, "share_on_the_guest": 0.56}, "film's_strain_energy_eV": 1.02, "atoms_within_3.6_Å_of_the_guest_xyz": "O -0.31 -2.05 -1.35; O -0.63 2.45 0.26; O 1.20 1.39 2.07; Si 0.85 -2.73 -0.42; O 0.25 -2.72 1.09; O 2.24 -1.87 -0.45; Si -0.11 2.32 1.83; O -0.20 2.13 -2.23; Si -1.40 2.50 -1.20; O -2.53 1.31 -1.34; O 3.13 0.29 0.76; O -1.36 1.61 2.53; Si -1.82 -2.29 -1.93; Si 2.64 0.66 2.27; O -2.24 -0.92 -2.62"}, "hops": [{"top_eV": 1.69, "neighbours_at_the_top_Å": "O 2.48, O 2.61, Si 2.86", "next_site_eV": 1.49, "neighbours_there_Å": "O 2.50, O 2.59, Si 2.88", "guest_moves_Å": 3.4, "film's_largest_move_Å": 0.5}, {"top_eV": 2.11, "neighbours_at_the_top_Å": "O 2.40, O 2.66", "next_site_eV": 0.47, "neighbours_there_Å": "O 2.60", "guest_moves_Å": 3.5, "film's_largest_move_Å": 0.5}, {"top_eV": 2.13, "neighbours_at_the_top_Å": "O 2.48, O 2.54", "next_site_eV": 0.3, "neighbours_there_Å": "none (the nearest is O at 2.80)", "guest_moves_Å": 4.7, "film's_largest_move_Å": 0.2}, {"top_eV": 1.37, "neighbours_at_the_top_Å": "O 2.43, O 2.66", "next_site_eV": 0.91, "neighbours_there_Å": "O 2.60, O 2.68", "guest_moves_Å": 3.2, "film's_largest_move_Å": 0.2}], "film's_bonds_changed_at_the_end": "none", "lasting_change_in_the_film_eV": 0.0}}}, "run_times": ["further relaxations at one charge, in r²SCAN at the searches' cutoff, in our DFT code, 2 runs (121 atoms): 43 to 47 s each on one H100.", "a stretch of the search for hops, in r²SCAN at the searches' cutoff, in our DFT code, 3 runs (121 atoms): 303 to 388 s each on one H100.", "searches for saddles and their ends with a learned potential, and not DFT, 2 runs (121 atoms): 290 to 299 s each on one shared H100.", "saddles from proposed paths, in r²SCAN at the searches' cutoff, in our DFT code (121 atoms): 40 s on one H100.", "single points in r²SCAN, with the search for lower states, in our DFT code, 6 runs (120 to 121 atoms): 117 to 452 s each on 8 vCPUs (AMD EPYC 9755).", "single points in r²SCAN, then r²SCAN+rVV10, then PBEsol, with the search for lower states, in our DFT code, 5 runs (121 atoms): 93 to 136 s each on 8 vCPUs (AMD EPYC 9755).", "single points in HSE06, then DD-PBE0, with the search for lower states, in our DFT code, 5 runs (121 atoms): 14 to 21 s each on one H100.", "relaxations of the film with the guest taken out, in r²SCAN at the searches' cutoff, in our DFT code, 2 runs (120 atoms): 116 to 160 s each on 4 vCPUs (AMD EPYC 9755)."]}